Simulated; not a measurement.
{"formula": "FePt5", "space_group": "C2/m", "property": "relaxed structure and formation energy", "method": {"name": "r²SCAN", "program": "our DFT code", "known_error": "On magnetic metals in our tests, it missed measured formation enthalpies by 0.08 eV per atom and volumes by 2% on average. Its competing phases and elements may have used any of our builds. Put on one zero, their energies agreed within 0.13 meV per atom in nine of ten, but about one magnetic run in fifty ended in another state."}, "notes": ["A learned potential took the relaxation's first steps, and DFT finished it. No distortion of lower symmetry was looked for, except any that an order of spins or orbitals brings, so the crystal may be unstable against one.", "The values with spin–orbit coupling rest on a further run, with no atom moved and the spins started along c. All the others leave it out. In our tests on six compounds, our DFT code and VASP differed by 0.01 eV per atom on average in the coupling's effect on the formation energy.", "The hull is built from a list of measured and predicted phases of these elements, in the same method. Most of those were relaxed by a learned potential and then loosely by DFT, which in a few left the potential's cell as it was.", "In our tests the cohesive energies of 22 transition metals missed by 0.4 eV per atom on average, and a compound carries its elements' errors in proportion.", "The states at the Fermi level are averaged over about 0.1 eV.", "A label such as Pt1 counts that element's sites, in the structure's order.", "The formation energy is relative to ferromagnetic bcc Fe and fcc Pt.", "r²SCAN puts the magnetic metals Cr, Fe and Co too low in energy beside many of their compounds, so one that has been made can seem unstable, most of all where that element is among its competing phases. In our tests, the formation energies of CoSb, Co₂P, Zr₂Co, HfCo₂, FeGe, FeSi and Cr₃Si lay about 0.1 to 0.2 eV per atom above measured ones, but those of Pt's alloys with Cr or Fe (CrPt₃, FePt, FePt₃ and Fe₃Pt) lay about as far below.", "r²SCAN can give a metal moments that are too large, or that the real one lacks, and can choose the wrong order."], "values": {"formation_energy_eV_per_atom": -0.187, "energy_above_hull_meV_per_atom": 39, "cohesive_energy_eV_per_atom": 5.7, "band_gap_eV": 0.0, "states_at_fermi_level_per_eV_per_atom": 0.75, "unenhanced_sommerfeld_coefficient_mJ_per_K2_per_mol_of_atoms": 1.76, "density_g_per_cm3": 19.13, "volume_Å3_per_atom": 14.92, "magnetic_order": "ferromagnetic", "kind_of_order_is_decided_in_this_method": true, "net_moment_μB_per_formula_unit": 5.13, "formation_energy_with_spin_orbit_eV_per_atom": -0.172, "band_gap_with_spin_orbit_eV": 0.0, "states_at_fermi_level_with_spin_orbit_per_eV_per_atom": 0.78, "dimensions_of_bonding": 3, "is_polar": false, "nearest_neighbours_Å": {"Fe–Pt": 2.69, "Pt–Pt": 2.72}, "neighbours": {"Fe": "10 Pt (4 at 2.69, 4 at 2.73 and 2 at 2.77 Å) and 2 Fe at 2.76 Å [cuboctahedron]", "Pt1": "10 Pt (4 at 2.73, 4 at 2.74 and 2 at 2.76 Å) and 2 Fe at 2.77 Å [cuboctahedron]", "Pt2": "10 Pt at 2.72 to 2.84 Å and 2 Fe at 2.73 Å [cuboctahedron]", "Pt3": "2 Fe at 2.69 Å and 10 Pt at 2.72 to 2.90 Å [cuboctahedron]"}, "lowest_mixture_of_other_formulas": [{"formula": "FePt8", "space_group": "I4/mmm", "share_of_atoms": 0.6, "formation_energy_eV_per_atom": -0.168, "structure_is_from": "Alexandria"}, {"formula": "FePt3", "space_group": "Pm-3m", "share_of_atoms": 0.4, "formation_energy_eV_per_atom": -0.297, "structure_is_from": "the Materials Project"}], "energy_above_that_mixture_meV_per_atom": 33}, "structure": {"cell": {"a": 12.048, "b": 2.761, "c": 5.535, "beta": 103.59}, "sites": [["Fe", "2a", 0, 0, 0], ["Pt", "2c", 0, 0, 0.5], ["Pt", "4i", 0.3362, 0, 0.1647], ["Pt", "4i", 0.3401, 0, 0.675]], "relaxed_in": "r²SCAN", "before_relaxation": {"source": "a calculated one from the Alexandria database", "space_group": "C2/m", "cell": {"a": 12.127, "b": 2.771, "c": 5.597, "beta": 103.62}, "sites": [["Fe", "2a", 0, 0, 0], ["Pt", "2c", 0, 0, 0.5], ["Pt", "4i", 0.3369, 0, 0.1644], ["Pt", "4i", 0.3395, 0, 0.6747]]}}, "notes_on_the_results": {"notes": ["The crystal lies 39 meV per atom above another structure of this formula, one from OQMD in space group Cmmm. That structure has a formation energy of −0.225 eV per atom and 14.9 Å³ per atom, and is listed with 6 atoms in its primitive cell. On its own mesh of k-points, that structure's gap is zero in r²SCAN."]}, "run_times": {"relaxation_and_ground_state": ["The learned potential PET-OMat, first guess at the structure, which DFT may not use (6 atoms): 7 s on 4 vCPUs (Intel Xeon).", "Our DFT code, r²SCAN single point, 10 runs (6 atoms): from 11 s (108 k-points, spin-polarised) to 24 s (560 k-points, spin-polarised, light settings) on 4 vCPUs (AMD EPYC), summing to 3.1 min.", "Our DFT code, r²SCAN single point, 12 runs (spin-polarised): from 10 s (12 atoms, 196 k-points, light settings) to 71 s (24 atoms, 320 k-points) on 16 vCPUs (AMD EPYC), summing to 6.0 min.", "Our DFT code, r²SCAN relaxation, 6 runs (spin-polarised): from 12 s (6 atoms, 450 k-points, 4 steps) to 1.8 min (24 atoms, 320 k-points, 4 steps) on 16 vCPUs (AMD EPYC), summing to 3.9 min.", "Our DFT code, r²SCAN single point with band energies (6 atoms, 1,280 k-points, bands at 614 k-points, spin-polarised): 23 s on 16 vCPUs (AMD EPYC).", "Our DFT code, r²SCAN single point with density of states (6 atoms, 270 k-points, 2,160-point k-mesh for the density of states, spin-polarised): 13 s on 16 vCPUs (AMD EPYC).", "Our DFT code, r²SCAN+SOC single point with density of states (6 atoms, 270 k-points, 2,160-point k-mesh for the density of states): 49 s on 16 vCPUs (AMD EPYC).", "Together these used 3.2 vCPU-hours."]}}